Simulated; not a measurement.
{"formula": "MgCO3", "space_group": "R-3c", "property": "the volume at which its energy is least, and the bulk modulus", "method": {"name": "AFQMC on the volume, starting from the crystal as relaxed in r²SCAN", "program": "Our DFT code; VASP 6.6.1", "by_quantity": ["bulk modulus: AFQMC, under hydrostatic pressure; in a supercell of 10 atoms, carried to the infinite crystal by the RPA", "volume: AFQMC; in a supercell of 10 atoms, carried to the infinite crystal by the RPA"], "in_general": "Auxiliary-field quantum Monte Carlo (AFQMC), without a constraint, in a supercell of up to 168 electrons, carried to the infinite crystal by Hartree–Fock and the random-phase approximation (RPA). It takes three volumes, without vibrations. For twelve simple crystals its volumes lay 0.9% above the measurements in Goldzak et al. (2022) on average, and r²SCAN's 1.2%. Its bulk moduli missed by 2% (at most 8%), and r²SCAN's by 3%. Our DFT code does the random walk, with harder atomic datasets than a ground state's, at their own cutoff. VASP gives Hartree–Fock and the RPA. Our own scripts choose the supercells, extrapolate in the basis and the k-mesh, and add the parts.", "caveats": ["Our DFT code calculated the energy by auxiliary-field quantum Monte Carlo (AFQMC) at 8.39, 9.28 and 10.25 Å³ per atom, in a supercell of 10 atoms at one k-point, with a basis made from PBEsol's orbitals. VASP carried it to the infinite crystal by the random-phase approximation (RPA) on Hartree–Fock orbitals. The cell's shape changes as it does under a slight pressure in r²SCAN. At each volume, r²SCAN relaxed the atoms.", "The errors are judged from the walk's noise, and from our tests on other crystals against measurements and in larger supercells."]}, "notes": ["Our DFT code calculated the energy by auxiliary-field quantum Monte Carlo (AFQMC) at 8.39, 9.28 and 10.25 Å³ per atom, in a supercell of 10 atoms at one k-point, with a basis made from PBEsol's orbitals. VASP carried it to the infinite crystal by the random-phase approximation (RPA) on Hartree–Fock orbitals. The cell's shape changes as it does under a slight pressure in r²SCAN. At each volume, r²SCAN relaxed the atoms.", "The errors are judged from the walk's noise, and from our tests on other crystals against measurements and in larger supercells. The curve's shape is r²SCAN's: the volume takes only its slope from AFQMC, and the bulk modulus its curvature too."], "values": {"volume_by_AFQMC_in_Å³_per_atom": 9.29, "correction_by_AFQMC_to_the_volume_in_%": 0.1, "bulk_modulus_by_AFQMC_in_GPa": 114}, "structure": {"cell": {"a": 4.636, "c": 14.949}, "sites": [["Mg", "6b", 0, 0, 0], ["C", "6a", 0, 0, 0.25], ["O", "18e", 0.277, 0, 0.25]], "relaxed_in": "r²SCAN", "starting_structure": "a measured one from the Crystallography Open Database"}, "notes_on_the_results": {"notes": ["Volume by AFQMC: 9.29 ± 0.11 Å³ per atom, with the atoms at rest, which is 0.1% larger than r²SCAN's 9.28. The difference is no more than the error, so it doesn't settle which volume is the larger.", "Bulk modulus by AFQMC: 114 ± 9 GPa, at that volume. On the same path r²SCAN gives 113 GPa, at its own volume.", "From the smallest volume to the largest, AFQMC's energy changes by −7 meV per atom, and r²SCAN's by −6. Of AFQMC's, Hartree–Fock gives −13, the RPA's correlation 27 and the walk −22.", "Found in the same way, and set against r²SCAN's, the volume with Hartree–Fock alone is about 1% larger, and with the RPA on Hartree–Fock orbitals it is about 1% smaller."], "on_the_method": {"uncertainty_of_the_calculation": {"bulk modulus": "9 GPa", "volume": "0.11 Å³ per atom"}}}, "run_times": {"this_calculation": ["Our DFT code, PBEsol ground state (10 atoms, 48 k-points): 6 s on 4 vCPUs (Intel Xeon).", "Our DFT code, r²SCAN relaxation in a fixed cell, 5 runs (10 atoms, 448 k-points): from 3 s (1 step) to 20 s (3 steps) on 16 vCPUs, summing to 40 s.", "Our DFT code, free-projection AFQMC energy with its PBEsol orbitals, 3 runs (10 atoms, 1 k-point, 48 correlated electrons, 156 orbitals): from 4.8 min to 6.8 min (both of those: statistical error of 0.7 meV per atom) on 16 vCPUs (Intel Xeon), summing to 17 min."]}}